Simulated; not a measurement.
{"formula": "TlPt2Se3", "space_group": "P-3m1", "property": "point defect", "of": {"defect": "Se vacancy"}, "method": {"name": "r²SCAN supercell at one k-point, searched from several starting structures in PBEsol, corrected for its size, and set against HSE06's band edges", "program": "VASP 6.6.1, with our DFT code for the band edges and the permittivity, and pydefect 0.10.1 for the correction", "known_error": "Seven anion vacancies' levels were 0.6 eV from measured ones on average; formation energies were 0.5 eV off for Schottky and Frenkel pairs, nearly all in halides, and a like calculation of neutral oxygen vacancies was 0.8 eV off."}, "notes": ["Charges from +2 to −2 were calculated, in a supercell of 48 atoms whose images lie 9.6 Å apart. There, at one mean-value k-point, away from Γ, VASP relaxed 14 defect structures with PBEsol, and then, with r²SCAN, the best at each charge that the defect held. A relaxation stops, often at its first step in the second functional, once it is predicted to gain under 4 meV more in the first or 8 meV in the second, and that gain is counted. One that runs out of steps may have up to 50 meV left. The size correction (after Kumagai and Oba) uses a static permittivity of 18 to 20 by axis.", "This method has missed carriers that trap themselves on low-spin Co in its oxides, so it may miss one on Pt here, and a level near a band edge may in truth be deeper."], "caution": "Some of these results are doubtful; see the notes after them.", "values": {"host_band_gap_eV": 0.99, "stable_charges": [0, -1], "further_charges_may_be_stable": true, "transition_levels": [{"charges": "0/-1", "above_valence_band_eV": 0.71, "below_conduction_band_eV": 0.28}], "formation_energy_with_fermi_level_at_valence_band_top_eV": {"+1": 1.88, "0": 1.74, "-1": 2.45}, "formation_energy_with_fermi_level_in_mid_gap_eV": 1.74, "growth_for_these_energies": {"favours_the_defect": "most", "chemical_potentials_from_elements_at_0_K_eV": {"Se": -0.92}, "in_equilibrium_with": ["elemental Pt", "solid Pt₃Tl₂ from the Materials Project"]}, "opposite_growth": {"chemical_potentials_from_elements_at_0_K_eV": {"Se": -0.19}, "in_equilibrium_with": ["solid PtSe₂ from the Materials Project", "solid Tl₂Se (structure by analogy)"], "adds_to_formation_energy_eV": 0.72}, "unpaired_electrons": {"0": 0, "-1": 1}, "capture_of_a_carrier": {"charge_before": -1, "captures": "hole", "zero_phonon_line_eV": 0.71, "relaxation_energy_eV": 0.19, "mean_phonon_energy_meV": 13, "huang_rhys_factor": 14.4, "classical_barrier_to_nonradiative_capture_eV": 0.37, "emission_peak_if_radiative_eV": 0.53, "emission_width_at_300_K_eV": 0.23}}, "structure": {"cell": {"a": 7.465, "c": 6.019}, "sites": [["Tl", "2d", "1/3", "2/3", 0.3448], ["Pt", "1a", 0, 0, 0], ["Pt", "3e", 0.5, 0, 0], ["Se", "6i", 0.1695, 0.8305, 0.7916]], "relaxed_in": "r²SCAN", "starting_structure": "a calculated one from the Materials Project"}, "ground_state": {"method": "r²SCAN", "program": "our DFT code", "energy_above_hull_meV_per_atom": 0, "magnetic_order": "none"}, "notes_on_the_results": {"notes": ["Aligned by the mean electrostatic potential, HSE06's valence-band top lies 0.12 eV below r²SCAN's, and its conduction-band bottom 0.18 eV above r²SCAN's, whose gap is 0.69 eV with the supercell's settings. These values leave out spin–orbit coupling, which narrows the ground state's gap by 0.03 eV. Unless it is said below, a deep level stays put while those edges move, so its depth changes by that edge's shift.", "No positive state was found to be stable in the gap (though the crossing (+1/0) lies only 0.14 eV inside the valence band). It isn't clear whether one of its orbitals shifts with a band edge from r²SCAN to HSE06, which leaves its level (−1/−2) unsettled.", "At a charge of 0, its 3 nearest Pt (at first 2.48 to 2.53 Å away) move about 0.1 Å inwards. At a charge of −1, with one unpaired electron and 58% of the atoms' spin on one Pt and one Se, its 3 nearest Pt (at first 2.48 to 2.53 Å away) move by up to 0.2 Å inwards. At a charge of −2, its 3 nearest Pt (at first 2.48 to 2.53 Å away) move about 0.1 Å inwards.", "At a charge of −1 the defect can capture a hole from the valence-band top, which frees 0.71 eV. The atoms then move, by 5.3 amu^½ Å in mass-weighted distance, and give 0.19 eV to phonons, so the emission peaks at 0.53 eV. By the forces that set off that motion, the phonons' mean energy is 13 meV, and so the Huang–Rhys factor is 14. That makes the band 0.12 eV wide at half its height in the cold, and 0.23 eV at 300 K. The two states' parabolas cross 0.37 eV up, which is the classical barrier to capture without light. Any error in HSE06's gap passes into these energies. Stiff modes rule the phonons' mean energy, so the Huang–Rhys factor is a lower bound. In our tests in GaN, this method's emission peaks were 0.15 to 0.9 eV too low.", "The energy at a charge of −2 turns on whether one of its orbitals shifts with a band edge from r²SCAN to HSE06, so neither that nor its levels are settled. Whether a charge more negative than −1 is stable isn't known, since that turns on an energy that this method can't give.", "These numbers aren't settled, and are only for information. With the Fermi level at the valence-band top, the formation energy came out at 3.35 eV at a charge of −2. Counted from the valence-band top, the runs put the level (−1/−2) at 0.90 eV.", "At a charge of +1, where it isn't stable, the last carriers may be the band's own, which only so small a cell holds near the defect.", "The remaining notes are on the crystal's structure and ground state.", "Without spin–orbit coupling, a narrow gap in r²SCAN of a compound of Sb, Te, Hg or Tl can be too wide as well as too narrow."]}, "run_times": {"this_property": ["Our DFT code, r²SCAN single point, 2 runs (12 atoms): 5 s (36 k-points) and 16 s (150 k-points) on 4 vCPUs.", "Our DFT code, HSE06 single point with band energies (12 atoms, 80 k-points, bands at 7 k-points): 3.2 min on 16 vCPUs (AMD EPYC).", "Our DFT code, HSE06 single point (12 atoms, 80 k-points): 78 s on 16 vCPUs (AMD EPYC).", "Our DFT code, r²SCAN single point with band energies (12 atoms, 80 k-points, bands at 4 k-points): 11 s on 4 vCPUs (AMD EPYC).", "Our DFT code, r²SCAN DFPT Γ-point phonons, permittivity and Born charges with their ground state (12 atoms, 5×5×5 k-mesh, 175-point k-mesh for the density and further k-points of its own for the field's response): 99 s on 16 vCPUs (AMD EPYC).", "pydefect, finite-size charge corrections, 15 runs: 2 to 3 s each on 4 vCPUs, summing to 34 s.", "Its runs, timed or not, include those on the perfect crystal, and any on an element, but not those behind its hull of competing phases."]}}